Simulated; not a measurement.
{"formula": "InNbO4", "space_group": "C2/m", "property": "point defect", "of": {"defect": "Mg on In's site"}, "method": {"name": "DD-RSH-CAM supercell at one k-point, with the atoms held where r²SCAN left them after a search in PBEsol, and corrected for its size", "program": "VASP 6.6.1, with our DFT code for the band gap and the permittivities, and pydefect 0.10.1 for the correction", "known_error": "Four deep acceptors' levels were 0.4 to 1.2 eV deeper than measured."}, "notes": ["Charges from +1 to −1 were calculated, in a supercell of 72 atoms whose images lie 9.9 Å apart. There, at one mean-value k-point, away from Γ, VASP relaxed ten defect structures with PBEsol, and then, with r²SCAN, the best at each charge that the defect held. A relaxation stops, often at its first step in the second functional, once it is predicted to gain under 4 meV more in the first or 8 meV in the second, and that gain is counted. One that runs out of steps may have up to 50 meV left. The size correction (after Kumagai and Oba) uses a static permittivity of 11 to 32 by axis.", "VASP then ran DD-RSH-CAM on three of the defect's structures and on the perfect cell, with the atoms held. Those are the states that were stable in r²SCAN or might become so, and the hybrid hasn't tested any other charge. The valence-band top is the perfect cell's highest level, moved by r²SCAN's step from its k-point to the true top, and the gap of 6.5 eV is DD-RSH-CAM's by our DFT code. DD-RSH-CAM's share of exact exchange falls from 100% at short range to 24% at long range, which is the inverse of the crystal's electronic permittivity, and is half way between at 0.4 Å. Where a band edge is made of d levels whose shell isn't full, DD-RSH-CAM's gap can be far too wide: by 1 to 3 eV in the monoxides from MnO to NiO (Liu et al., 2020, J. Phys.: Condens. Matter 32, 015502). In our tests it is 0.7 eV too wide in TiO₂, whose shell is empty, and in LiCoO₂, whose cobalt has no moment, it is 6.5 eV where HSE06 gives 4.2.", "This Mg has no valence electron left to give once the defect's charge is −1, so at +1 the further holes are on the host's atoms. Only the nearest neighbours are listed, so longer bonds may be left out.", "The remaining notes are on the crystal's structure and ground state.", "In a wide-gap oxide of Ti, V, Nb, Ta, Mo or W, the gap in r²SCAN is typically 0 to 15% below the measured edge of absorption, by our tests."], "caution": "Some of these results are doubtful; see the notes after them.", "structure": {"cell": {"a": 13.252, "b": 3.89, "c": 6.967, "beta": 107.35}, "sites": [["In", "4i", 0.1942, 0, 0.2986], ["Nb", "4i", 0.0985, 0, 0.7177], ["O", "4i", 0.0502, 0, 0.3695], ["O", "4i", 0.1312, 0, 0.9877], ["O", "4i", 0.2468, 0, 0.6472], ["O", "4i", 0.3731, 0, 0.3051]], "relaxed_in": "r²SCAN", "starting_structure": "a calculated one from the Open Quantum Materials Database"}, "values": {"host_band_gap_eV": 6.49, "stable_charges": [1, 0, -1], "transition_levels": [{"charges": "+1/0", "above_valence_band_eV": 1.94, "below_conduction_band_eV": 4.56}, {"charges": "0/-1", "above_valence_band_eV": 2.09, "below_conduction_band_eV": 4.41}]}, "ground_state": {"method": "r²SCAN", "program": "our DFT code", "energy_above_hull_meV_per_atom": 45, "magnetic_order": "none"}, "notes_on_the_results": {"notes": ["As the Fermi level rises through the gap, the defect's charge goes from +1 to 0, then −1. (+1/0) lies 1.94 eV above the valence-band top and 4.56 eV below the conduction-band bottom. (0/−1) lies 2.09 eV above the valence-band top and 4.41 eV below the conduction-band bottom.", "Counting from the valence-band top, the study from r²SCAN's energies, in HSE06's gap of 5.1 eV, has (+1/−1) at 0.86 eV. That puts (+1/−1) 4.20 eV below HSE06's conduction-band bottom.", "At a charge of −1, it has 6 O at 1.99 to 2.47 Å, where In had 6 O at 2.08 to 2.36 Å. At a charge of 0, with one unpaired electron and 72% of the atoms' spin on one O, it has 6 O at 2.01 to 2.47 Å, where In had 6 O at 2.08 to 2.36 Å. At a charge of +1, it has 5 O at 1.97 to 2.49 Å, where In had 6 O at 2.08 to 2.36 Å (of which 1 O is now 3.01 Å away), and lies 0.3 Å off the site, and one O atom has moved 1.2 Å off its site, and two O have formed a bond of 1.51 Å.", "At a charge of +1, DD-RSH-CAM leaves a force of 1.6 eV/Å, net of any in the perfect cell, on an atom, so that state might gain up to some tenths of an eV by relaxing.", "The charge 0 is stable by only 0.07 eV, which is within this method's error, so it may not be stable at all.", "The remaining notes are on the crystal's structure and ground state.", "The crystal lies 45 meV per atom above another structure of this formula, a measured one (COD 1524100) in space group P2/c."]}, "run_times": {"this_property": ["Our DFT code, r²SCAN DFPT permittivity and Born charges with their ground state (12 atoms, 72 k-points, further k-points of its own for the field's response): 16 s on 16 vCPUs (AMD EPYC).", "Our DFT code, RPA@r²SCAN dielectric matrix at one q-point with its ground state (12 atoms, 4 k-points, 715 empty bands, 150 eV screening cutoff): 10 s on 16 vCPUs (AMD EPYC).", "Our DFT code, DD-RSH-CAM single point (12 atoms, 36 k-points): 23 s on 16 vCPUs (AMD EPYC).", "Our DFT code, DD-RSH-CAM's screened stand-in single point with band energies (12 atoms, 36 k-points, bands at 5 k-points): 44 s on 16 vCPUs (Intel Xeon).", "Our DFT code, r²SCAN single point (12 atoms, 72 k-points): 7 s on 4 vCPUs (Intel Xeon).", "Our DFT code, HSE06 single point with band energies (12 atoms, 36 k-points, bands at 5 k-points): 40 s on 16 vCPUs (Intel Xeon).", "Our DFT code, r²SCAN single point with band energies (12 atoms, 135 k-points, bands at 4 k-points): 13 s on 4 vCPUs (Intel Xeon).", "Our DFT code, r²SCAN DFPT Γ-point phonons, permittivity and Born charges with their ground state (12 atoms, 72 k-points, further k-points of its own for the field's response): 22 s on 16 vCPUs (AMD EPYC).", "pydefect, finite-size charge corrections, 11 runs: 2 to 3 s each on 4 vCPUs, summing to 24 s.", "Its runs, timed or not, include those on the perfect crystal, and the semilocal search for the defect's structures."]}}